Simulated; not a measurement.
{"formula": "Sc3Ru2PdGa3", "space_group": "P-62m", "property": "optical response and colour of a metal", "method": {"name": "r²SCAN", "program": "dft", "known_error": "In our tests on 21 metals, its reflectance near 633 nm missed the measured one by 4 percentage points in the median, but by 19 to 28 in copper, TiN and AuAl₂, and in an earlier test by 38 in VN."}, "notes": ["The spectrum is that of independent particles, without local fields or spin–orbit coupling. The free electrons' damping isn't calculated, but taken as 0.1 eV. The transitions between bands are smeared by 0.1 eV, and their lifetimes, which would smooth peaks and dips, are left out.", "A reflectance is a flat surface's at normal incidence, and the colour is that of its mirror reflection in daylight. They and ε are means over polarisations. The film is free-standing and has that mean ε, and the sunlight is AM1.5G. The sphere is far smaller than the wavelength, and a value for a range is a mean over photon energy. The dip is the lowest clear local minimum from 390 to 750 nm, and its place is only rough.", "The lowest plasmon is taken as the first energy at which ε₁ rises through zero with an ε₂ under 2, or under 5 if that zero is sharp. The strongest peak of energy loss can lie far higher. Over 8 eV ε₁ often grazes zero, so the plasmon can be many eV wide, and another zero could have counted. Its energy hasn't been tested against measurement."], "structure": {"cell": {"a": 7.191, "c": 3.368}, "sites": [["Sc", "3f", 0.3965, 0, 0], ["Ru", "2d", "1/3", "2/3", 0.5], ["Pd", "1a", 0, 0, 0], ["Ga", "3g", 0.7222, 0, 0.5]], "relaxed_in": "r²SCAN", "starting_structure": "a calculated one from the Open Quantum Materials Database"}, "values": {"unscreened_plasma_energy_of_free_electrons_eV": 3.71, "least_unscreened_plasma_energy_over_polarisations_eV": 3.11, "polarisation_of_plasmon_and_onset": "along c", "lowest_plasmon_eV": 12.83, "interband_onset_eV": null, "reflectance_percent": {"450 nm": 52, "550 nm": 51, "633 nm": 47, "650 nm": 48}, "permittivity_at_633_nm": {"ε1": 2.1, "ε2": 15}, "dip_in_reflectance": {"wavelength_nm": 390, "reflectance_percent": 47}, "interband_ε2": {"0.5 eV": 80, "0.75 eV": 75, "1 eV": 44, "1.25 eV": 28, "1.5 eV": 16, "2 eV": 16, "3 eV": 14, "5 eV": 9.0}, "colour_CIELAB": {"L*": 76, "a*": -1, "b*": -2, "C*": 2}, "sunlight_absorbed_by_an_opaque_piece_percent": 40, "daylight_through_a_10_nm_film_percent": 26, "width_of_hyperbolic_range_eV": 0.0, "absorption_of_a_small_sphere_in_water_um2_per_um3": {"400 to 700 nm": 15, "700 to 1350 nm": 6.1}, "mean_interband_ε2_from_800_to_2500_nm": 47}, "ground_state": {"method": "r²SCAN", "program": "dft", "energy_above_hull_meV_per_atom": 58, "magnetic_order": "none"}, "notes_on_the_results": {"notes": ["The free electrons' plasma energy is 3.71 eV (3.1 across c and 4.7 along c). The plasmon is given for light polarised along c, where the crystal conducts best. That polarisation's ε₁ first rises through zero at 1.60 eV, but with an ε₂ of 12 that is too damped to count as a plasmon. The lowest zero that is sharp, or has little loss, is the plasmon at 12.83 eV.", "For light polarised along c, the ε₂ of the transitions between bands is already over 1 at 0.3 eV, the lowest energy that is looked at, so no onset is given. A clear window, in which it stays under 1 just above the plasmon, is looked for only where the plasmon lies under 5 eV.", "At 633 nm, depending on the polarisation, it reflects 46% across c and 49% along c, a contrast of 2 points by the unrounded values.", "The absorption of a small sphere of it in water has no strong, clear peak between 0.5 and 5 eV, but rises to 58 μm² per μm³ by 5 eV. The sphere's plasmon needs ε₁ near −3.5 and a small ε₂.", "From 2.65 eV to 3.16 eV, ε₁ is negative for one polarisation and positive for another, and that is the widest of several such stretches. But to count as hyperbolic it has to be larger in size than ε₂ in both, and no such range is 0.05 eV wide. Within that stretch it comes nearest at 2.80 eV, where ε is −2.2 + 17i across c and 1.3 + 14i along c."]}, "run_times": {"this_property": ["r²SCAN single point with independent-particle optics (9 atoms, 468 k-points, 138 bands, k·p interpolation between the k-points): 78 s on 4 vCPUs (AMD EPYC)."]}}